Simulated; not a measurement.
{"formula": "CaBi2HfO6", "space_group": "R3", "property": "second-order optical susceptibility", "method": {"name": "r²SCAN perturbation theory to third order, for the electrons at low frequency with the ions held", "program": "The DFT code, with our own scripts for the figures over directions", "known_error": "In our tests on 17 crystals with gaps over 1.5 eV in r²SCAN, a main entry was typically 15% from the one measured with infrared light and at worst 3 times it, in NaNO₂, and small entries were far rougher."}, "notes": ["The response has local fields but no excitons, and keeps r²SCAN's own gap, which is about 3.9 eV on its k-mesh, though a mesh can miss the band edges.", "d is half of χ⁽²⁾, in Voigt's notation with x along a and z along c. Symmetry, and Kleinman's at low frequency, gives the entries that aren't listed, and all change sign in the inverted crystal.", "A powder's d is Kurtz and Perry's root mean square over orientations, which ignores phase matching. The largest d is a size, without its sign.", "Where a cation has a lone pair, as Pb, Bi and Sn can, r²SCAN can greatly overstate the polar distortion, as it did in PbTiO₃ and Sn₂P₂S₆.", "The tests that give the known error had no compound of Bi.", "The values leave out spin–orbit coupling.", "The remaining notes are on the crystal's structure and ground state.", "With spin–orbit coupling a gap in r²SCAN is usually too narrow, so it needn't be nearer the real one than the gap without."], "values": {"powder_d_pm_per_V": 8.12, "largest_d_with_pump_and_harmonic_polarised_alike_pm_per_V": 10.9, "light_polarised_for_that_d": "at θ = 54° from z and φ = −18° from x", "d_pm_per_V": {"d31": 6.97, "d33": 5.12, "d22": 2.75, "d11": 2.1}, "refractive_indices_for_light_polarised": {"across c": 2.259, "along c": 2.202}, "miller_ratio_pm_per_V": 0.125}, "structure": {"cell": {"a": 5.913, "c": 14.847}, "sites": [["Ca", "3a", 0, 0, 0], ["Bi", "3a", 0, 0, 0.2172], ["Bi", "3a", 0, 0, 0.7148], ["Hf", "3a", 0, 0, 0.5053], ["O", "9b", 0.0123, 0.4195, 0.78], ["O", "9b", 0.0284, 0.7519, 0.6079]], "relaxed_in": "r²SCAN", "starting_structure": "a calculated one from the Alexandria database"}, "ground_state": {"method": "r²SCAN", "program": "dft", "energy_above_hull_meV_per_atom": 54, "magnetic_order": "none"}, "notes_on_the_results": {"notes": ["Miller's ratio is the powder's d over the cube of the mean linear susceptibility. The run bounds its own numerical error at 0.03 pm/V in an entry of d.", "The remaining notes are on the crystal's structure and ground state.", "Without spin–orbit coupling, a wide gap in r²SCAN of an oxide of Bi is typically within about 10% of the measured edge of absorption."]}, "run_times": {"this_property": ["r²SCAN DFPT Raman tensors and χ⁽²⁾ with their ground state (10 atoms, 3×3×3 k-mesh, 5×5×5 k-mesh for the density and further k-points of its own for the field's response): 52 s on 16 vCPUs (Intel Xeon)."]}}